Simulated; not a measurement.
{"formula": "Ta2Mn3Ni", "space_group": "R-3m", "property": "electric field gradients and quadrupole couplings", "method": {"name": "r²SCAN", "program": "our DFT code", "known_error": "In our tests on 74 crystals, none a known magnet or with a U, 83 quadrupole couplings lay typically 10% from the measured ones, but small ones can be far off, and in four salts with nearly degenerate d orbitals Fe's Mössbauer splittings were mostly 1.6 to 3 times too large."}, "notes": ["The gradients are for atoms at rest. Vzz is the tensor's principal value of largest size. A coupling is the size of eQVzz/h, for the isotope's tabulated quadrupole moment Q (Stone, IAEA, INDC(NDS)-0833, 2021).", "Spin–orbit coupling is left out, which can move the gradients at and beside Ta. In our tests it moved some heavy elements' by next to nothing, and Bi's in Bi₂Se₃ by over half.", "The gradient at Ni is less sure than the known error says. In our repeats of gradients over 0.3 × 10²¹ V/m² that passed our other checks, our DFT code's and VASP's sizes differed by over a quarter at 17 of 48 sites of Ni and 12 of 44 of Ir, against 4% of all others.", "The remaining notes are on the crystal's structure and ground state.", "r²SCAN can give a metal moments that are too large, or that the real one lacks, and can choose the wrong order."], "caution": "Some of these results are doubtful; see the notes after them.", "values": {"sites": {"Ta": {"Vzz_1e21_V_per_m2": -5.57, "asymmetry": 0.98, "isotope": "181Ta", "quadrupole_coupling_size_MHz": 427, "highest_NQR_line_MHz": 81.9}, "Mn": {"Vzz_1e21_V_per_m2": -2.03, "asymmetry": 0.45, "isotope": "55Mn", "quadrupole_coupling_size_MHz": 16.2, "highest_NQR_line_MHz": 4.69}, "Ni": {"Vzz_1e21_V_per_m2": -1.24, "asymmetry": 0.16, "isotope": "61Ni", "quadrupole_coupling_size_MHz": 4.86, "highest_NQR_line_MHz": 2.44}}}, "structure": {"cell": {"a": 4.931, "c": 11.923}, "sites": [["Ta", "6c", 0, 0, 0.3758], ["Mn", "9d", 0.5, 0, 0.5], ["Ni", "3a", 0, 0, 0]], "relaxed_in": "r²SCAN", "starting_structure": "a calculated one from the Alexandria database"}, "ground_state": {"method": "r²SCAN", "program": "our DFT code", "energy_above_hull_meV_per_atom": 63, "magnetic_order": "antiferromagnetic"}, "notes_on_the_results": {"notes": ["By Löwdin's projections, Mn's d orbitals hold 5.72 electrons, and dxy + dx²−y² − (dxz + dyz)/2 − dz² is −0.04, with z along the axis of Vzz. These counts move charge from anions to cations, so they compare only between sites with like neighbours, and to about 0.03 electron. A positive imbalance makes Vzz more positive, but uneven p orbitals, which aren't counted, often outweigh it.", "At Ta and Ni, a coarser mesh of k-points may change the gradient by up to a quarter, or by 0.04 × 10²¹ V/m² where it is small.", "The gradients are those of the magnetic state, whose order, uneven filling of the orbitals or slight distortion can give a site a gradient or an asymmetry that the structure's symmetry forbids. Where it makes a site's atoms differ, the largest is given. Vzz runs from −2.03 to −1.06 at Mn. An NQR line leaves out the hyperfine field of that order, which would split it.", "Where the asymmetry is near 1, Vzz's sign and axis say little.", "The remaining notes are on the crystal's structure and ground state.", "A non-collinear magnetic order, of which none was calculated, is likely to be lower.", "In its magnetic order, a distortion strains the crystal by up to 1.7%, which is averaged out in the structure that is given."]}, "run_times": {"this_property": ["Our DFT code, r²SCAN single point with electric field gradients, 2 runs (12 atoms, spin-polarised): 32 s (500 k-points) and 73 s (1,183 k-points) on 16 vCPUs (AMD EPYC).", "Our DFT code, r²SCAN single point (12 atoms, 500 k-points, spin-polarised): 58 s on 16 vCPUs (AMD EPYC).", "Together these used 43 vCPU-minutes."]}}